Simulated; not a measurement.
{"formula": "PdNbI6", "space_group": "C2/m", "property": "effective masses", "method": {"name": "r²SCAN+rVV10 without spin–orbit coupling or phonons, as the bare bands' conductivity masses, averaged over each edge's carriers at 300 K", "program": "The DFT code and BoltzTraP2 26.3.1", "known_error": "We have no test on magnets or on bands as narrow as its holes', whose masses depend strongly on the functional, and whose real carriers often hop as small polarons."}, "notes": ["A carrier's mass is the harmonic mean over directions.", "The distance to the next band is the least at one k-point, among the states within 0.1 eV of the edge.", "Spin–orbit coupling on its heavy atoms can change the masses markedly.", "The moments are held in their order, which a real crystal may have lost at 300 K. Another order, even of nearly the same energy, can halve or double a heavy mass.", "The remaining notes are on the crystal's structure and ground state.", "Without a U, the gap in r²SCAN+rVV10 of a compound with moments on an open d shell can be several times too narrow.", "r²SCAN+rVV10 can choose the wrong magnetic order, or give one to a crystal that really has none."], "caution": "Some of these results are doubtful; see the notes after them.", "structure": {"cell": {"a": 7.311, "b": 11.786, "c": 7.407, "beta": 114.6}, "sites": [["Pd", "2a", 0, 0, 0], ["Nb", "2d", 0, 0.5, 0.5], ["I", "4i", 0.2832, 0, 0.7221], ["I", "8j", 0.2276, 0.1602, 0.2359]], "relaxed_in": "r²SCAN+rVV10", "starting_structure": "a calculated one from the Alexandria database"}, "values": {"electron_mass_mₑ": 0.97, "electron_masses_by_direction_mₑ": {"at 11° from [101]": 0.68, "along b": 0.98, "at 10° from [10−1]": 1.7}, "electron_density_of_states_mass_mₑ": 1.7, "effective_density_of_conduction_states_at_300_K_per_cm3": 5.7e+19, "distance_to_the_next_conduction_band_of_its_spin_eV": 0.15, "hole_mass_mₑ": 3.2, "hole_masses_by_direction_mₑ": {"at 17° from a": 2.3, "along b": 3.4, "at 17° from the normal to the ab plane": 4.8}, "hole_density_of_states_mass_mₑ": 5.7, "effective_density_of_valence_states_at_300_K_per_cm3": 3.4e+20, "distance_to_the_next_valence_band_of_its_spin_eV": 0.22}, "ground_state": {"method": "r²SCAN+rVV10", "program": "dft", "energy_above_hull_meV_per_atom": 46, "magnetic_order": "antiferromagnetic"}, "notes_on_the_results": {"notes": ["The gap of these bands, 0.56 eV, is well under HSE06's, 1.41, so their edges may be other states than the real ones, or have other shapes.", "The magnetic cell is twice as large as the crystal's primitive cell. That folds the bands, so the next band can be the same one, brought from another wavevector."]}, "run_times": {"this_property": ["r²SCAN+rVV10 single point with band energies, 6 runs (16 atoms, 100 k-points, spin-polarised): from 54 s (bands at 1 k-point) to 7.7 min (bands at 320 k-points) on 16 vCPUs (Intel Xeon), summing to 19 min.", "BoltzTraP2, band interpolation and Boltzmann transport (16 atoms, 16 bands, 495 irreducible k-points): 6 s on 4 vCPUs (Intel Xeon).", "Together these used 5.1 vCPU-hours."]}}